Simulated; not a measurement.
{"formula": "K3LiHf2S6", "space_group": "C2/m", "property": "relaxed structure and formation energy", "method": {"name": "r²SCAN", "program": "dft", "known_error": "On compounds other than oxides and halides in our tests, it missed measured formation enthalpies by 0.06 eV per atom and volumes by 1.6% on average. Its competing phases and elements may have used any of our builds. Put on one zero, their energies agreed within 0.13 meV per atom in nine of ten, but about one magnetic run in fifty ended in another state."}, "notes": ["A learned potential took the relaxation's first steps, and DFT finished it. No distortion of lower symmetry was looked for, except any that an order of spins or orbitals brings, so the crystal may be unstable against one.", "The values with spin–orbit coupling rest on a further run, with no atom moved. All the others leave it out.", "The hull is built from a list of measured and predicted phases of these elements, in the same method. Most of those were relaxed by a learned potential and then loosely by DFT, which in a few left the potential's cell as it was.", "In our tests the cohesive energies of 22 transition metals missed by 0.4 eV per atom on average, and a compound carries its elements' errors in proportion.", "A label such as K1 counts that element's sites, in the structure's order.", "The formation energy is relative to bcc K, bcc Li, hcp Hf and orthorhombic S₈.", "Our list of phases has no other structure of this formula, so none was compared.", "The gap in r²SCAN is typically 20 to 30% too narrow, by our tests."], "values": {"formation_energy_eV_per_atom": -1.744, "energy_above_hull_meV_per_atom": 0, "cohesive_energy_eV_per_atom": 4.63, "band_gap_eV": 2.46, "gap_is_direct": false, "least_direct_gap_eV": 2.68, "density_g_per_cm3": 4.05, "volume_Å3_per_atom": 23.01, "magnetic_order": "none", "formation_energy_with_spin_orbit_eV_per_atom": -1.742, "band_gap_with_spin_orbit_eV": 2.4, "least_direct_gap_with_spin_orbit_eV": 2.67, "dimensions_of_bonding": 3, "is_polar": false, "nearest_neighbours_Å": {"Hf–S": 2.57, "Li–S": 2.71, "K–S": 3.06}, "neighbours": {"K1": "6 S (2 at 3.06 and 4 at 3.18 Å) [KS₆ octahedron, angles 74 to 106°]", "K2": "6 S (2 at 3.08, 2 at 3.13 and 2 at 3.17 Å)", "Li": "6 S (2 at 2.71 and 4 at 2.75 Å) [LiS₆ octahedron, angles 84 to 96°]", "Hf": "6 S at 2.57 Å [HfS₆ octahedron, angles 83 to 93°]", "S1": "2 Hf at 2.57 Å, 1 Li at 2.71 Å and 3 K (1 at 3.06 and 2 at 3.13 Å)", "S2": "2 Hf at 2.57 Å, 1 Li at 2.75 Å and 3 K (1 at 3.08, 1 at 3.17 and 1 at 3.18 Å)"}, "shortest_distances_of_other_pairs_Å": {"K–K": 3.65, "Hf–Hf": 3.82, "Li–Hf": 3.83}, "lowest_mixture_of_other_formulas": [{"formula": "K2HfS3", "space_group": "P6_3/mcm", "share_of_atoms": 0.75, "formation_energy_eV_per_atom": -1.723, "structure_is_by_analogy": true}, {"formula": "Li2HfS3", "space_group": "C2/m", "share_of_atoms": 0.25, "formation_energy_eV_per_atom": -1.739, "structure_is_from": "Alexandria"}], "energy_above_that_mixture_meV_per_atom": -17}, "structure": {"cell": {"a": 6.633, "b": 11.504, "c": 7.565, "beta": 106.9}, "sites": [["K", "2a", 0, 0, 0], ["K", "4g", 0, 0.3415, 0], ["Li", "2d", 0, 0.5, 0.5], ["Hf", "4h", 0, 0.1675, 0.5], ["S", "4i", 0.212, 0, 0.6915], ["S", "8j", 0.2423, 0.3228, 0.6957]], "relaxed_in": "r²SCAN", "before_relaxation": {"source": "a calculated one from the Alexandria database", "space_group": "C2/m", "cell": {"a": 6.66, "b": 11.55, "c": 7.613, "beta": 106.91}, "sites": [["K", "2a", 0, 0, 0], ["K", "4g", 0, 0.3404, 0], ["Li", "2d", 0, 0.5, 0.5], ["Hf", "4h", 0, 0.1674, 0.5], ["S", "4i", 0.2113, 0, 0.6911], ["S", "8j", 0.2419, 0.3228, 0.6943]]}}, "notes_on_the_results": {"notes": ["Through its 6 S, Li shares edges with 6 Hf. Through its 6 S, Hf shares edges with 3 Li and 3 Hf. That count leaves out K.", "The relaxed crystal is itself among the listed phases, one from Alexandria.", "No moments survive from a start with parallel spins.", "The band gap is indirect, from Γ to the zone-boundary point k = (0, 1, 0). The least direct gap lies at the zone-boundary point k = (0, 1, 0). Here k is in the reciprocal axes of the conventional cell."]}, "run_times": {"relaxation_and_ground_state": ["The learned potential PET-MAD, first guess at the structure, which DFT may not use (12 atoms): 10 s on 4 vCPUs (Intel Xeon).", "r²SCAN single point, 2 runs (12 atoms): 12 s (3×3×3 k-mesh) and 21 s (40 k-points, spin-polarised) on 4 vCPUs (Intel Xeon).", "r²SCAN single point (12 atoms, 180 k-points): 9 s on 16 vCPUs (Intel Xeon).", "r²SCAN relaxation (12 atoms, 40 k-points, 5 steps): 6 s on 16 vCPUs (Intel Xeon).", "r²SCAN single point with band energies (12 atoms, 40 k-points, bands at 92 k-points): 5 s on 16 vCPUs (AMD EPYC).", "r²SCAN single point with band energies (12 atoms, 40 k-points, bands at 10 k-points): 16 s on 4 vCPUs (Intel Xeon).", "r²SCAN+SOC single point with band energies (12 atoms, 3×3×3 k-mesh, bands at 11 k-points): 9 s on 16 vCPUs (Intel Xeon).", "Together these used 12 vCPU-minutes."]}}